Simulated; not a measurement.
{"film": "amorphous CaMgSi₂O₆", "guest": "Ga", "charge": "+1", "method": "Plane-wave PAW DFT in our DFT code, at Γ, in fixed periodic cells with one added atom of the guest. Many starts were proposed by a learned potential, and r²SCAN found every structure here, with a cutoff of 330 eV, coarse grids and a held total spin. Energies are single points at those structures, with a free spin and the program's search for lower electronic states, in r²SCAN, r²SCAN+rVV10 and PBEsol at 570 eV, and in HSE06 and DD-PBE0 at 510 eV. (The cutoffs are smooth, and the program's warnings quote their upper ends, 10% higher.) Another method may prefer another site, spin or path than r²SCAN's. DD-PBE0 is PBE0 with 1/ε∞ of exact exchange, here 0.38. A full shell with a wide gap was tested for a magnetic state only in r²SCAN. There is no spin–orbit coupling, and no thermal or zero-point term. A cell's highest filled and lowest empty Kohn–Sham levels are given where they lie at the guest, shifted for its images, which can put them outside the gap.", "cells": "The film is modelled by 6 periodic cells, with no surface, which were chosen from 8 for a low energy, a wide gap and few dangling bonds. First the learned potential PET-MAD-S 1.6 quenched them from the melt at a median rate of about 70 K/ps, with springs to keep hot anions from pairing. r²SCAN, in an earlier build of our DFT code, then aged each by keeping whichever of over 100 local disturbances lowered it, and r²SCAN+rVV10 relaxed it to zero stress. This record uses 2 of them.", "check_against_measurements": "This film and charge haven't been checked. In the method's main check, which it missed, singly charged ions' barriers in SiO₂ and As₂Se₃ were about a quarter too low. Six looser comparisons were from 56% too low to 31% too high, and four disputed or doubtful measurements were missed by factors of 2 to 9.", "known_errors": "Cells' barriers scatter by a median 21% of their mean. A missed chain leaves a barrier too high, and a missed site too low. Searched twice as hard from another seed, 11 barriers under 2.8 eV moved by a mean of 7% (37% at worst). Higher ones are usually too high: 11 moved by a mean of 12% (39% at worst), mostly downwards. The RPA, at r²SCAN's structures, differed from 113 full shells' barriers by a mean of 4%, and VASP's r²SCAN from 14 barriers by 1%. In cells four times as large, 9 barriers at charge +1 moved by a mean of 1.4%, and 3 other saddles weren't found again. Real films have rarer and deeper traps, and other defects, than a few small cells do.", "film_alone": {"atoms_in_a_cell": {"Ca": 11, "Mg": 11, "O": 66, "Si": 22}, "density_g_per_cm3": 2.88, "r²SCAN_permittivity_at_Γ_as_a_median_of_three_cells": {"static": 7.91, "optical": 2.63}, "gap_at_Γ_eV": {"r²SCAN": 4.8, "r²SCAN+rVV10": 4.7, "PBEsol": 4.13, "HSE06": 5.9, "DD-PBE0": 7.95}}, "definitions": "A cell's barrier is the highest top on the lowest chain of hops found that takes the guest from its lowest site to a site at least 10 Å away, and counts from the lowest site. The search, in r²SCAN, pulled the guest from the low sites in many directions, ran elastic bands between some of them, converged the saddles that mattered, and relaxed to both sides of each. The other methods were run only at the first site and r²SCAN's one or two highest tops, so they can miss their own highest. It's that atom's own barrier, with no field and no other defect. The charge is the whole cell's, and the barrier has no correction for its images. The film's strain energy is that of its atoms as they stand, with the guest taken away, over the untouched film. Its lasting change compares the last site with the first, each emptied and relaxed. Two of the film's atoms count as bonded up to 0.33 Å over their covalent radii's sum, unless both are Si, Ge, B or P and they share two or more N, O or C neighbours. A bond is listed as broken or made only if their distance also changes by over 0.5 Å, and a metal's contacts with metals, Si or Ge aren't listed.", "this_charge's_mean_energy_over_the_stablest_at_mid-gap_eV": {"HSE06": 0.82}, "mean_barrier_eV": {"r²SCAN": 2.31, "r²SCAN+rVV10": 2.31, "PBEsol": 1.99, "HSE06": 2.22, "DD-PBE0": 2.28}, "methods_spread_percent_of_r²SCAN's": 14, "methods_agree_on_the_cells'_order": true, "rates": {"about": "log₁₀ of the rate a second of such a move, from each method's mean barrier, with an assumed prefactor of 10¹³ a second, no field, and the film and the charge unchanged. An error of 0.2 eV is 1.5 powers of ten at 400 °C.", "100 °C": {"r²SCAN": -18.2, "r²SCAN+rVV10": -18.2, "PBEsol": -13.9, "HSE06": -17.0, "DD-PBE0": -17.8, "r²SCAN's_slowest_and_fastest_cells": [-21.8, -14.5]}, "400 °C": {"r²SCAN": -4.3, "r²SCAN+rVV10": -4.3, "PBEsol": -1.9, "HSE06": -3.6, "DD-PBE0": -4.1, "r²SCAN's_slowest_and_fastest_cells": [-6.3, -2.2]}}, "by_cell": {"cell 1": {"search": "10 paths that a learned potential proposed, 289 pulls and 8 bands met 148 sites and 58 converged saddles, in 14,323 force calls, of which the last 3,905 gained little or nothing. It had gone on from a lower site that was found after it first ended.", "barrier_eV": {"r²SCAN": 2.58, "r²SCAN+rVV10": 2.58, "PBEsol": 2.11, "HSE06": 2.48, "DD-PBE0": 2.59}, "r²SCAN": {"lowest_site": {"film's_bonds_changed": {"broken": {"Ca–O": 18, "Mg–O": 12, "Si–O": 3}, "made": {"Ca–O": 16, "Mg–O": 12, "Si–O": 3}}, "neighbours_Å": "O 1.99, O 2.08, O 2.11, Mg 2.84, Ca 3.28", "guest's_Bader_charge_e": 0.72, "cell's_moment_μB": 0, "highest_filled_level": {"over_the_film's_valence_edge_eV": 1.11, "share_on_the_guest": 0.43}, "film's_strain_energy_eV": 2.02, "atoms_within_3.6_Å_of_the_guest_xyz": "O 1.74 0.58 -0.76; O -0.63 1.73 -0.96; O 1.31 -0.63 1.52; Mg -2.76 -0.57 0.34; Ca 0.56 0.64 -2.77; Si 2.38 2.00 -0.25; Si 1.18 -2.25 1.84; O -2.64 1.07 1.41; O 0.23 -1.62 -2.73; O -0.06 -2.98 1.15; Mg 0.43 -0.03 3.21; O 1.39 2.84 0.69; Si -2.15 2.22 -1.07; Ca -0.61 -3.06 -1.00; O -3.26 1.03 -1.06"}, "highest_top": {"distance_from_the_lowest_site_Å": 7.7, "film's_bonds_changed_since_then": {"broken": {"Ca–O": 1, "Mg–O": 2}, "made": {"Mg–O": 4}}, "neighbours_Å": "O 2.32, O 2.34, O 2.44", "guest's_Bader_charge_e": 0.81, "cell's_moment_μB": 0, "highest_filled_level": {"over_the_film's_valence_edge_eV": 0.49, "share_on_the_guest": 0.45}, "film's_strain_energy_eV": 1.38, "atoms_within_3.6_Å_of_the_guest_xyz": "O 2.00 1.06 0.49; O -1.97 -0.04 -1.26; O -0.34 -2.42 0.09; O 1.57 -0.88 -1.99; O 0.29 2.65 -0.73; O -2.32 1.04 1.24; Si -2.84 0.09 0.09; Mg 1.54 -2.43 -0.60; Si 1.87 2.28 -0.56; Si 2.16 0.49 2.04; Si -1.48 -2.39 1.22; O 2.22 -1.11 1.98; O 0.93 0.83 2.97; O -2.83 -1.45 0.74; O -1.14 -1.89 2.72; O 2.35 1.71 -2.00"}, "hops": [{"top_eV": 0.55, "neighbours_at_the_top_Å": "O 1.90, O 2.06, O 2.26, O 2.42, Mg 2.58", "next_site_eV": 0.06, "neighbours_there_Å": "O 1.91, O 1.98, O 2.02, Mg 2.60", "guest_moves_Å": 1.0, "film's_largest_move_Å": 1.4, "lesser_sites_passed": 1}, {"top_eV": 1.75, "neighbours_at_the_top_Å": "O 1.85, O 2.23, O 2.23, Mg 2.61, Mg 2.88", "next_site_eV": 0.93, "neighbours_there_Å": "O 2.13, O 2.18", "guest_moves_Å": 3.6, "film's_largest_move_Å": 1.8, "lesser_sites_passed": 1}, {"top_eV": 2.58, "neighbours_at_the_top_Å": "O 2.32, O 2.34, O 2.44", "next_site_eV": 1.18, "neighbours_there_Å": "O 1.91, O 1.98, O 2.21, Ca 2.91", "guest_moves_Å": 8.0, "film's_largest_move_Å": 1.9, "lesser_sites_passed": 2}], "film's_bonds_changed_at_the_end": {"broken": {"Ca–O": 1, "Mg–O": 2}, "made": {"Ca–O": 1, "Mg–O": 2}}, "lasting_change_in_the_film_eV": -0.03}}, "cell 2": {"search": "4 paths that a learned potential proposed, 167 pulls and 8 bands met 89 sites and 19 converged saddles, in 7,422 force calls, of which the last 3,584 gained little or nothing.", "barrier_eV": {"r²SCAN": 2.03, "r²SCAN+rVV10": 2.04, "PBEsol": 1.88, "HSE06": 1.95, "DD-PBE0": 1.98}, "r²SCAN": {"lowest_site": {"film's_bonds_changed": {"broken": {"Ca–O": 2, "Mg–O": 4}, "made": {"Ca–O": 6, "Mg–O": 3}}, "neighbours_Å": "O 1.93, O 1.94, Mg 2.67", "guest's_Bader_charge_e": 0.72, "cell's_moment_μB": 0, "highest_filled_level": {"over_the_film's_valence_edge_eV": 0.92, "share_on_the_guest": 0.46}, "film's_strain_energy_eV": 2.3, "atoms_within_3.6_Å_of_the_guest_xyz": "O 0.09 1.79 -0.73; O 1.37 0.04 1.38; Mg 0.86 -1.85 -1.72; O 1.49 0.05 -2.35; Mg -0.22 1.11 -2.57; O -0.56 -1.03 2.78; Si 1.08 -0.88 2.70; O -2.58 0.26 1.73; Si -0.39 3.11 0.04; O -0.05 -3.15 -0.38; O -2.47 -2.13 0.70; O -1.63 2.82 0.99; O -2.20 1.15 -2.51; Si -1.73 0.05 3.12"}, "highest_top": {"distance_from_the_lowest_site_Å": 5.8, "film's_bonds_changed_since_then": {"broken": {"Ca–O": 7, "Mg–O": 4}, "made": {"Ca–O": 4, "Mg–O": 4}}, "neighbours_Å": "O 1.79, Mg 2.74", "guest's_Bader_charge_e": 0.71, "cell's_moment_μB": 0, "lowest_empty_level": {"over_the_film's_valence_edge_eV": 3.82, "share_on_the_guest": 0.49}, "film's_strain_energy_eV": 3.64, "atoms_within_3.6_Å_of_the_guest_xyz": "O 0.00 1.05 -1.45; O 2.29 -0.48 -0.98; Mg -1.81 -1.83 0.92; O 0.98 -2.69 -0.68; Si -0.79 2.47 -1.49; O 1.25 2.35 1.42; Si 1.68 -1.74 -1.86; O 2.42 -1.65 1.25; O -0.75 3.12 0.04; O -1.82 -0.85 2.53; Si 1.35 -2.82 0.96; O 0.57 -1.38 -2.91; O -0.02 -2.79 1.82; O -0.67 1.42 2.99; Si 3.35 -0.74 0.26; O -2.02 -2.89 -0.65; Si 0.88 1.84 2.95"}, "hops": [{"top_eV": 2.0, "neighbours_at_the_top_Å": "O 2.00, O 2.09, O 2.27, Ca 2.90", "next_site_eV": 0.98, "neighbours_there_Å": "O 2.13, O 2.28, O 2.37, O 2.39, Mg 3.20", "guest_moves_Å": 5.2, "film's_largest_move_Å": 2.0, "lesser_sites_passed": 3}, {"top_eV": 1.98, "neighbours_at_the_top_Å": "O 2.07, O 2.43", "next_site_eV": 1.42, "neighbours_there_Å": "O 1.96, O 2.16", "guest_moves_Å": 1.3, "film's_largest_move_Å": 1.1, "lesser_sites_passed": 1}, {"top_eV": 1.78, "neighbours_at_the_top_Å": "O 2.18, O 2.31", "next_site_eV": 0.91, "neighbours_there_Å": "O 2.02", "guest_moves_Å": 0.3, "film's_largest_move_Å": 1.1, "lesser_sites_passed": 1}, {"top_eV": 2.03, "neighbours_at_the_top_Å": "O 1.79, Mg 2.74", "next_site_eV": 0.25, "neighbours_there_Å": "O 2.07, O 2.20, O 2.43, Ca 2.79", "guest_moves_Å": 4.5, "film's_largest_move_Å": 0.8, "lesser_sites_passed": 3}, {"top_eV": 1.46, "neighbours_at_the_top_Å": "O 1.95, O 2.13, Ca 2.87", "next_site_eV": 0.04, "neighbours_there_Å": "O 1.93, O 2.12, Ca 2.86", "guest_moves_Å": 0.4, "film's_largest_move_Å": 1.3}, {"top_eV": 1.65, "neighbours_at_the_top_Å": "O 1.87, O 2.35, Si 2.64, Mg 3.15, Mg 3.18", "next_site_eV": 0.95, "neighbours_there_Å": "O 1.86, O 2.00, O 2.03, Si 2.34", "guest_moves_Å": 3.2, "film's_largest_move_Å": 1.0}], "film's_bonds_changed_at_the_end": {"broken": {"Ca–O": 7, "Mg–O": 4, "Si–O": 2}, "made": {"Ca–O": 6, "Mg–O": 7, "Si–O": 1}}, "lasting_change_in_the_film_eV": 0.68}}}, "doubts": ["Some of these results are doubtful; see the notes after them."], "notes_on_the_results": {"doubts": ["In cell 2 the guest leaves the film damaged, so a lower way probably exists, which may be a collective one."]}, "run_times": ["further relaxations at one charge, in r²SCAN at the searches' cutoff, in our DFT code, 2 runs (111 atoms): 61 to 76 s each on one H100.", "a stretch of the search for hops, in r²SCAN at the searches' cutoff, in our DFT code, 5 runs (111 atoms): 324 to 598 s each on one H100.", "searches for saddles and their ends with a learned potential, and not DFT, 4 runs (111 atoms): 323 to 411 s each on one shared H100.", "saddles from proposed paths, in r²SCAN at the searches' cutoff, in our DFT code, 2 runs (111 atoms): 106 to 193 s each on one H100.", "relaxations of the film with the guest taken out, in r²SCAN at the searches' cutoff, in our DFT code, 3 runs (110 atoms): 176 to 485 s each on 4 vCPUs (AMD EPYC 9755).", "single points in r²SCAN, with the search for lower states, in our DFT code, 8 runs (110 to 111 atoms): 103 to 407 s each on 8 vCPUs (AMD EPYC 9755).", "single points in r²SCAN, then r²SCAN+rVV10, then PBEsol, with the search for lower states, in our DFT code, 5 runs (111 atoms): 90 to 216 s each on 8 vCPUs (AMD EPYC 9755).", "single points in HSE06, then DD-PBE0, with the search for lower states, in our DFT code, 5 runs (111 atoms): 16 to 27 s each on one H100."]}